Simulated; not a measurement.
{"formula": "LaAu6Al3", "space_group": "P1", "property": "optical response and colour of a metal", "method": {"name": "r²SCAN", "program": "dft", "known_error": "In our tests on 21 metals, its reflectance near 633 nm missed the measured one by 4 percentage points in the median, but by 19 to 28 in copper, TiN and AuAl₂, and in an earlier test by 38 in VN."}, "notes": ["The spectrum is that of independent particles, without local fields or spin–orbit coupling. The free electrons' damping isn't calculated, but taken as 0.1 eV. The transitions between bands are smeared by 0.1 eV, and their lifetimes, which would smooth peaks and dips, are left out.", "A reflectance is a flat surface's at normal incidence, and the colour is that of its mirror reflection in daylight. They and ε are means over polarisations. The film is free-standing and has that mean ε, and the sunlight is AM1.5G. The sphere is far smaller than the wavelength, and a value for a range is a mean over photon energy.", "r²SCAN puts the filled d bands of Au too high, so any transitions from them begin too low, in a true metal by some tenths of an eV. r²SCAN misplaces the f levels of La, so the transitions from or to them are unreliable.", "The lowest plasmon is taken as the first energy at which ε₁ rises through zero with an ε₂ under 2, or under 5 if that zero is sharp. The strongest peak of energy loss can lie far higher. Over 8 eV ε₁ often grazes zero, so the plasmon can be many eV wide, and another zero could have counted. Its energy hasn't been tested against measurement."], "structure": {"cell": {"a": 5.222, "b": 6.029, "c": 7.057, "alpha": 66.91, "beta": 77.78, "gamma": 74.6}, "sites": [["La", "1a", 0, 0, 0], ["Au", "1a", 0.0366, 0.0128, 0.4907], ["Au", "1a", 0.1577, 0.5462, 0.8399], ["Au", "1a", 0.5342, 0.1426, 0.7411], ["Au", "1a", 0.5761, 0.9848, 0.3748], ["Au", "1a", 0.7303, 0.4768, 0.1794], ["Au", "1a", 0.9196, 0.4979, 0.5273], ["Al", "1a", 0.2599, 0.3825, 0.2135], ["Al", "1a", 0.3901, 0.6056, 0.4624], ["Al", "1a", 0.6111, 0.678, 0.8087]], "relaxed_in": "r²SCAN", "starting_structure": "a calculated one from the Alexandria database"}, "values": {"unscreened_plasma_energy_of_free_electrons_eV": 3.91, "least_unscreened_plasma_energy_over_polarisations_eV": 3.25, "polarisation_of_plasmon_and_onset": "in the direction in which the crystal conducts best", "lowest_plasmon_eV": 11.22, "interband_onset_eV": null, "reflectance_percent": {"450 nm": 55, "550 nm": 59, "633 nm": 63, "650 nm": 64}, "permittivity_at_633_nm": {"ε1": -8.3, "ε2": 21}, "interband_ε2": {"0.5 eV": 87, "0.75 eV": 56, "1 eV": 47, "1.25 eV": 35, "1.5 eV": 31, "2 eV": 20, "3 eV": 12, "5 eV": 5.8}, "plasmonic_quality_−ε1/ε2_at_633_nm": 0.39, "colour_CIELAB": {"L*": 82, "a*": 1, "b*": 4, "C*": 4}, "sunlight_absorbed_by_an_opaque_piece_percent": 37, "daylight_through_a_10_nm_film_percent": 24, "width_of_hyperbolic_range_eV": 0.0, "absorption_of_a_small_sphere_in_water_um2_per_um3": {"400 to 700 nm": 17, "700 to 1350 nm": 4.1}, "mean_interband_ε2_from_800_to_2500_nm": 48}, "ground_state": {"method": "r²SCAN", "program": "dft", "energy_above_hull_meV_per_atom": 46, "magnetic_order": "none"}, "notes_on_the_results": {"notes": ["The free electrons' plasma energy is 3.91 eV (4.4 at 9° from b, 4.0 at 19° from a and 3.2 at 23° from c). The plasmon is given for light polarised in the direction in which the crystal conducts best. With the transitions between bands, the lowest plasmon lies at 11.22 eV, where that polarisation's ε₁ rises through zero and ε₂, with the free electrons' part, is 1.8.", "For light polarised in the direction in which the crystal conducts best, the ε₂ of the transitions between bands is already over 1 at 0.3 eV, the lowest energy that is looked at, so no onset is given. A clear window, in which it stays under 1 just above the plasmon, is looked for only where the plasmon lies under 5 eV.", "At 633 nm, depending on the polarisation, the reflectance runs from 61 to 65%, a contrast of 4 points.", "The absorption of a small sphere of it in water has no strong, clear peak between 0.5 and 5 eV, but rises to 89 μm² per μm³ by 5 eV. The sphere's plasmon needs ε₁ near −3.5 and a small ε₂.", "From 0.69 eV to 1.58 eV, ε₁ is negative for one polarisation and positive for another. But to count as hyperbolic it has to be larger in size than ε₂ in both, and no such range is 0.05 eV wide. Within that stretch it comes nearest at 1.32 eV, where ε is −17 + 35i at 15° from a and 4.7 + 32i at 11° from c."]}, "run_times": {"this_property": ["r²SCAN single point with independent-particle optics (10 atoms, 294 k-points, 147-point k-mesh for the optics, 137 bands, k·p interpolation between the k-points): 71 s on 16 vCPUs (AMD EPYC)."]}}